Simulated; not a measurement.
{"formula": "Sr6PS2Br3", "space_group": "C2/m", "property": "orbital make-up of the electronic states", "method": {"name": "r²SCAN+rVV10, with Löwdin's projections of the states", "program": "our DFT code", "known_error": "In our tests on 61 crystals, our DFT code and VASP agreed within 0.05 eV on a centre and 1 point on a share nine times in ten, but another choice of orbitals often changes a share by 10 to 60% of itself, and typically moves a centre by 0.1 eV, or by 0.3 for an early metal's d and 0.7 for a metal's p."}, "notes": ["Our DFT code projects the states on free atoms' orbitals, made orthogonal by Löwdin's method, and our own script averages over energy, so counts and shares are approximate.", "A shell's centre is the mean energy of the middle 80% of its filled states, over all its element's atoms, and its marks are the means around their 10% and 90% points. Its count includes its share of the bonds, so a formally empty shell has one too.", "Energies are from the Fermi level, and states are counted down to −17 eV. A shell may have gaps between its marks, so its centre is a mean and needn't be a level. Weight in a distant band can pull a mark far out, and the centre too.", "Densities of states are of both spins, and are converged to about 5%, except beside narrow peaks and in dips. Those at the Fermi level are averaged over about 0.1 eV, so beside a steep edge they take in its tail.", "The rest of the states lies in shells that aren't named, such as most elements' outer s, or in no orbital, as between the atoms. Most metals' empty p shells aren't projected on, so their neighbours' counts and shares take in part of that weight.", "The empty d shell of Sr is projected on for the shares, and not for the counts.", "The d shell of Sr is wide enough to take in part of the neighbours' states, so its weight at the Fermi level can be too high.", "These states are calculated without spin–orbit coupling, which would split Br 4p."], "structure": {"cell": {"a": 7.503, "b": 13.002, "c": 7.591, "beta": 109.22}, "sites": [["Sr", "4i", 0.2578, 0, 0.7796], ["Sr", "8j", 0.2387, 0.1656, 0.2193], ["P", "2a", 0, 0, 0], ["S", "4g", 0, 0.3335, 0], ["Br", "2d", 0, 0.5, 0.5], ["Br", "4h", 0, 0.1681, 0.5]], "relaxed_in": "r²SCAN+rVV10", "starting_structure": "a calculated one from the Alexandria database"}, "values": {"filled_shells": {"P 3p": {"electrons_per_atom": 4.9, "centre_eV": -2.95, "lower_mark_eV": -3.1, "upper_mark_eV": -2.9}, "S 3p": {"electrons_per_atom": 5.4, "centre_eV": -4.82, "lower_mark_eV": -5.1, "upper_mark_eV": -4.6}, "Br 4p": {"electrons_per_atom": 5.7, "centre_eV": -6.96, "lower_mark_eV": -7.4, "upper_mark_eV": -6.5}}, "states_at_the_fermi_level_per_eV_per_atom": 0.36, "mean_states_per_eV_per_atom_in_ranges_from_the_fermi_level": {"−1.5 to 0 eV": 0.11, "−0.3 to 0 eV": 0.29, "0 to 0.3 eV": 0.49, "0 to 1.5 eV": 0.63}, "shares_at_the_fermi_level_percent": {"Sr 4d": 81, "Br 4p": 2, "S 3p": 1, "P 3p": 1, "the rest": 14}, "states_at_the_fermi_level_per_eV_per_atom_of_its_element": {"Sr 4d": 0.58, "P 3p": 0.04, "S 3p": 0.029, "Br 4p": 0.031}}, "ground_state": {"method": "r²SCAN+rVV10", "program": "our DFT code", "energy_above_hull_meV_per_atom": 51, "magnetic_order": "none"}, "notes_on_the_results": {"notes": ["Within 1.5 eV of the Fermi level the density of states, per eV and atom and averaged over about 0.1 eV, is highest (0.92) at +1.25 eV. Unaveraged, it is under 0.002, as in a gap or a very light band, from about −2.84 to −0.89 eV."]}, "run_times": {"this_property": ["Our DFT code, r²SCAN+rVV10 single point with density of states, 2 runs (12 atoms, 180 k-points, 1,089-point k-mesh for the density of states): 32 s each on 16 vCPUs (AMD EPYC).", "Of these, the runs added for the analysis of the shells (methods run: r²SCAN+rVV10) used 8.5 vCPU-minutes.", "Of these, the runs added for the analysis of the Fermi level (methods run: r²SCAN+rVV10) used 8.5 vCPU-minutes.", "A calculation may also rest on runs that weren't added for it."]}}